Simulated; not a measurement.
{"formula": "Y6IrSn2", "space_group": "P-62m", "property": "Bader charges", "method": {"name": "r²SCAN, with Bader's analysis of the density", "program": "our DFT code", "known_error": "In our tests on over 100 crystals, our DFT code's and VASP's mean charges of an element differed by 0.01 e in the median, and by about 0.3 e at most, in perchlorates, where our DFT code's match a calculation with all the electrons."}, "notes": ["Sites are numbered by element in the order of the structure's list, and are given only where an element's atoms differ by 0.05 e or more.", "A Bader charge is not an oxidation state: in a salt it's usually smaller, and in an alloy it also counts how the atoms share the space.", "Our own script averages the atoms' charges, and gives any maximum of the density on a bond between two like atoms of a non-metal or metalloid to those atoms.", "Electrons between the atoms, as in an electride, count as an atom's unless the density has a maximum there.", "The values leave out spin–orbit coupling.", "The remaining notes are on the crystal's structure and ground state.", "r²SCAN can give a metal moments that are too large, or that the real one lacks, and can choose the wrong order."], "values": {"mean_charges_e": {"Y": 1.4, "Ir": -3.61, "Sn": -2.4}, "charges_of_unlike_sites_e": {"Y1": 1.44, "Y2": 1.37}, "mean_basin_volumes_Å3": {"Y": 19.3, "Ir": 44.0, "Sn": 44.6}}, "structure": {"cell": {"a": 8.199, "c": 4.279}, "sites": [["Y", "3f", 0.3995, 0, 0], ["Y", "3g", 0.7585, 0, 0.5], ["Ir", "1a", 0, 0, 0], ["Sn", "2d", "1/3", "2/3", 0.5]], "relaxed_in": "r²SCAN", "starting_structure": "a calculated one from the Alexandria database"}, "ground_state": {"method": "r²SCAN", "program": "our DFT code", "energy_above_hull_meV_per_atom": 46, "magnetic_order": "ferromagnetic", "kind_of_order_is_decided_in_this_method": false}, "run_times": {"this_property": ["Our DFT code, r²SCAN single point with Bader charges (9 atoms, 432 k-points, spin-polarised): 2.8 min on 4 vCPUs (AMD EPYC)."]}}